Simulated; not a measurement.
{"formula": "Mg3Bi2", "space_group": "P-3m1", "property": "the elastic constants, and the bulk, shear and Young's moduli, in HSE06+D3", "method": {"name": "small strains in HSE06, starting from the crystal as relaxed in HSE06+D3", "program": "dft", "run_in": "HSE06+D3", "as_run": ["The DFT code strained the relaxed crystal in HSE06+D3. Its stresses are corrected for a coarse k-mesh by runs of r²SCAN+rVV10."], "in_general": "The crystal is relaxed in HSE06, with D3 dispersion if its ground state is in HSE06+D3 or has layers, chains or molecules, and strained slightly along each independent direction, in its magnetic order. Each cell's atoms are relaxed on a coarse k-mesh, and r²SCAN's change of stress on a fine one corrects for that, except in magnetic, correlated or nearly gapless insulators. The moduli are Hill's means at 0 K. The DFT code relaxes the crystal and each strained cell's atoms, and gives the stresses. Our own scripts combine them and fit the constants.", "caveats": ["Those differ slightly, which adds to the error of any difference between the runs, and can by itself fail a check."]}, "notes": ["The DFT code strained the relaxed crystal in HSE06+D3. Its stresses are corrected for a coarse k-mesh by runs of r²SCAN+rVV10."], "values": {"bulk_modulus_in_HSE06+D3_in_GPa": 48, "shear_modulus_in_HSE06+D3_in_GPa": 21, "Young's_modulus_in_HSE06+D3_in_GPa": 56}, "structure": {"cell": {"a": 4.565, "c": 7.198}, "sites": [["Mg", "1a", 0, 0, 0], ["Mg", "2d", "1/3", "2/3", 0.3708], ["Bi", "2d", "1/3", "2/3", 0.78]], "relaxed_in": "HSE06+D3", "starting_structure": "a calculated one from the Materials Project"}, "notes_on_the_results": {"notes": ["Elastic constants in GPa (atoms relaxed under strains of about 1%, x along a and y in the plane of a and b): C₁₁ = 78.2, C₁₂ = 41.4, C₁₃ = 25.5, C₃₃ = 88.1, C₄₄ = 20.5, C₁₄ = −3.5.", "A polycrystal, by Hill's mean: bulk modulus 47.7 GPa, shear modulus 21.3 GPa, Young's modulus 55.5 GPa, Poisson's ratio 0.31.", "Held at the hybrid's lattice and not its own, and with its atoms relaxed, r²SCAN+rVV10 gives a bulk modulus of 54.1 GPa and a shear modulus of 23.1 GPa."]}, "run_times": {"this_calculation": ["r²SCAN+rVV10 relaxation in a fixed cell for the elastic constants, 5 runs (5 atoms, 2,250 k-points): from 12 s to 90 s (both of those: 3 steps) on 16 vCPUs, summing to 4.2 min.", "HSE06+D3 relaxation in a fixed cell for the elastic constants, 4 runs (5 atoms, 75 k-points, 2 steps): 8 to 45 s each on 16 vCPUs, summing to 94 s.", "r²SCAN+rVV10 single point for the elastic constants, 4 runs (5 atoms, 75 k-points): 8 s each on 4 vCPUs (Intel Xeon), summing to 32 s.", "r²SCAN+rVV10 single point for the elastic constants, 4 runs (5 atoms, 2,250 k-points): 8 to 18 s each on 16 vCPUs, summing to 52 s.", "Together these used 1.8 vCPU-hours."]}}